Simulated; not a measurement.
{"formula": "SrInNbO5", "space_group": "C2/c", "property": "electronic permittivity and Born charges", "method": {"name": "HSE06 perturbation theory, with the ions held, on the structure from r²SCAN", "program": "dft", "known_error": "In our tests of HSE06 on 19 crystals without moments, the electronic permittivity was typically 2% from the measured one, and at worst 35% too low."}, "notes": ["The indices and the reflectance, at normal incidence, hold well below the gap and above the vibrations, and the polarisability is by Clausius and Mossotti's relation. A single permittivity is a mean over directions, and the single index and the reflectance follow from the mean electronic permittivity. The principal indices are listed lowest first, and the birefringence is their spread.", "Tensors have x along a and y in the plane of a and b, and a Born tensor is that of the atom at its site's listed position, with a row for each direction of the field. An element's sites are numbered in the structure's order.", "The remaining notes are on the crystal's structure and ground state.", "In a wide-gap oxide of Ti, V, Nb, Ta, Mo or W, the gap in r²SCAN is typically 0 to 15% below the measured edge of absorption, by our tests."], "caution": "Some of these results are doubtful; see the notes after them.", "values": {"electronic_permittivity": 3.97, "refractive_index": 1.99, "principal_refractive_indices": [1.964, 1.973, 2.038], "birefringence": 0.074, "reflectance_below_the_gap": 0.11, "electronic_polarisability_Å3_per_formula_unit": 14.2, "electronic_permittivity_tensor": [[3.87, 0, -0.05], [0, 3.89, 0], [-0.05, 0, 4.15]], "born_charges_e": [{"site": "Sr", "mean": 2.52, "tensor": [[2.55, 0, 0.3], [0, 2.64, 0], [0.32, 0, 2.38]]}, {"site": "In", "mean": 3.25, "tensor": [[3.08, 0, 0.56], [0, 3.59, 0], [-0.1, 0, 3.07]]}, {"site": "Nb", "mean": 7.33, "tensor": [[7.18, 0.19, -1.07], [0.68, 6.38, 0.08], [-0.12, 0.42, 8.43]]}, {"site": "O1", "mean": -3.12, "tensor": [[-2.0, 0, 1.94], [0, -1.69, 0], [2.05, 0, -5.68]]}, {"site": "O2", "mean": -2.41, "tensor": [[-1.78, 0.07, 0.13], [-0.17, -3.34, -0.68], [0.01, -0.82, -2.11]]}, {"site": "O3", "mean": -2.58, "tensor": [[-3.62, -0.78, -1.0], [-1.02, -2.12, -0.39], [-1.09, -0.4, -1.99]]}]}, "structure": {"cell": {"a": 7.104, "b": 9.598, "c": 7.69, "beta": 114.21}, "sites": [["Sr", "4e", 0, 0.3229, 0.25], ["In", "4e", 0, 0.6892, 0.25], ["Nb", "4a", 0, 0, 0], ["O", "4e", 0, 0.0514, 0.25], ["O", "8f", 0.0964, 0.1967, 0.5803], ["O", "8f", 0.2074, 0.4512, 0.9196]], "relaxed_in": "r²SCAN", "starting_structure": "a guess, made by putting other elements into a known structure and scaling its cell"}, "ground_state": {"method": "r²SCAN", "program": "dft", "energy_above_hull_meV_per_atom": 120, "magnetic_order": "none"}, "notes_on_the_results": {"notes": ["The structure's stability wasn't tested in HSE06. In r²SCAN a vibration at Γ is imaginary, at 137i cm⁻¹."]}, "run_times": {"this_property": ["HSE06 single point (16 atoms, 12 k-points): 15 s on 16 vCPUs (Intel Xeon).", "HSE06 DFPT permittivity and Born charges with their ground state (16 atoms, 12 k-points, further k-points of its own for the field's response): 91 s on 16 vCPUs (Intel Xeon).", "Together these used 28 vCPU-minutes."]}}